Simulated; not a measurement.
{"formula": "TiTa3O6", "space_group": "R-3", "property": "surface energy and band edges", "of": {"face": "(2 1 -3 4)", "termination": "TiO2 (out of TiTa3O6), with TaO2 (out of TiTa3O6) at 0.22 Å, TiTa2O4 (out of TiTa3O6) at 2.08 Å, Ta3O4 (out of TiTa3O6) at 2.35 Å and TiTa3O6 at 4.19 Å beneath it as cut"}, "method": {"name": "r²SCAN+U (U = 1.4 eV on Ti) on a slab, with HSE06 for the band edges that are marked so", "program": "dft", "known_error": "In our tests on ten faces, ionisation energies were on average 0.4 eV off in HSE06 and 0.8 in r²SCAN, and up to 1.1 and 1.7 too low (MgO), and seven faces' affinities 0.3 and 0.4 eV off on average, and up to 0.9 and 1.2; the surface energy is untested. No slab in those tests had a U."}, "notes": ["The band edges are the crystal's own, and leave out the face's states in the gap.", "The cut isn't flat, but goes round some atoms.", "The cut breaks 6.5 Ta–O (2.21 Å) and 6.5 Ti–O (1.87 Å) bonds per nm², for the two new faces together.", "With a U, the d or f electrons at a face may have several states, and no other was sought.", "The slab is bare and stoichiometric. A learned potential (PET-OMat) chose its cut and starting positions, from which r²SCAN+U relaxed it, with its middle held. A reconstruction may have been missed.", "The values leave out spin–orbit coupling.", "The remaining notes are on the crystal's structure and ground state.", "In our tests on oxides, the gap in r²SCAN with a U missed measured ones by 0.5 eV on average, and was about as often too wide as too narrow."], "caution": "Some of these results are doubtful; see the notes after them.", "structure": {"cell": {"a": 7.911, "c": 14.429}, "sites": [["Ti", "6c", 0, 0, 0.2255], ["Ta", "18f", 0.0223, 0.2162, 0.4226], ["O", "18f", 0.0271, 0.2079, 0.6737], ["O", "18f", 0.0752, 0.2376, 0.1657]], "relaxed_in": "r²SCAN+U (U = 1.4 eV on Ti)", "starting_structure": "a guess, made by putting other elements into another crystal's structure, and relaxing or resizing it with learned potentials", "slab": {"atoms": 160, "thickness_A": 16.8, "surface_cell": {"a": 6.63, "b": 18.89, "gamma": 81.5}}}, "values": {"surface_energy_J_per_m2": 1.36, "ionisation_energy_eV": 3.89, "electron_affinity_eV": 3.15, "ionisation_energy_hse06_eV": 4.13, "electron_affinity_hse06_eV": 2.86, "gap_at_face_eV": 0.64, "empty_surface_states_below_conduction_bottom_eV": 0.11, "tensile_surface_stress_averaged_over_directions_N_per_m": 0.2, "outer_atoms_move_out_from_slab_middle_A": {"O": 0.0, "Ti": -0.3}}, "ground_state": {"method": "r²SCAN+U", "program": "dft", "energy_above_hull_meV_per_atom": 10, "magnetic_order": "none"}, "notes_on_the_results": {"notes": ["The surface stress isn't converged with thickness: a thinner slab gives 0.0 N/m.", "Another cut of this face gives 1.51 J/m²."]}, "run_times": {"this_property": ["The learned potential PET-OMat, first guess at the structure, which DFT may not use (20 atoms): 8 s on 4 vCPUs (AMD EPYC).", "The learned potential PET-OMat, screening and relaxations of candidate slabs, 4 runs: from 2.2 min (at most 128 atoms, 1 face) to 7.7 min (at most 128 atoms, 14 faces) on 16 vCPUs (AMD EPYC), summing to 16 min.", "r²SCAN+U relaxation in a fixed cell, 9 runs (cell with vacuum): from 44 s (60 atoms, 16 k-points, 4 steps) to 7.9 min (160 atoms, 12 k-points, 7 steps) on 16 vCPUs (AMD EPYC), summing to 29 min.", "r²SCAN+U single point, 14 runs: from 13 s (40 atoms, 9 k-points, cell with vacuum) to 5.8 min (160 atoms, 27 k-points, cell with vacuum) on 16 vCPUs (AMD EPYC), summing to 19 min.", "r²SCAN+U single point, 2 runs (20 atoms): 40 s (135 k-points) and 44 s (150 k-points) on 4 vCPUs (AMD EPYC).", "r²SCAN+U single point with band energies, 3 runs (cell with vacuum): from 63 s (60 atoms, 25 k-points, bands at 20 k-points) to 4.2 min (160 atoms, 10 k-points, bands at 11 k-points) on 16 vCPUs (AMD EPYC), summing to 7.0 min.", "r²SCAN+U single point with band energies, 2 runs (20 atoms, bands at 1 k-point): 10 s (4×4×4 k-mesh) and 12 s (80 k-points) on 4 vCPUs (AMD EPYC).", "HSE06 single point (20 atoms, 4×4×4 k-mesh): 24 s on 16 vCPUs (AMD EPYC).", "HSE06 single point, 4 runs (cell with vacuum): from 65 s (40 atoms, 9 k-points) to 18 min (100 atoms, 8 k-points) on 16 vCPUs (AMD EPYC), summing to 27 min.", "Together these used 26 vCPU-hours.", "These runs were for 4 cuts of its faces together."]}}